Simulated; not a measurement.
{"formula": "NbPt6Ga", "space_group": "P4/mmm", "property": "relaxed structure and formation energy", "method": {"name": "r²SCAN", "program": "our DFT code", "known_error": "On alloys and other crystals with few anions or none in our tests, it missed measured formation enthalpies by 0.05 eV per atom and volumes by 1.5% on average. Its competing phases and elements may have used any of our builds. Put on one zero, their energies agreed within 0.13 meV per atom in nine of ten, but about one magnetic run in fifty ended in another state."}, "notes": ["A learned potential took the relaxation's first steps, and DFT finished it. No distortion of lower symmetry was looked for, except any that an order of spins or orbitals brings, so the crystal may be unstable against one.", "The values with spin–orbit coupling rest on a further run, with no atom moved. All the others leave it out. In our tests on six compounds, our DFT code and VASP differed by 0.01 eV per atom on average in the coupling's effect on the formation energy.", "The hull is built from a list of measured and predicted phases of these elements, in the same method. Most of those were relaxed by a learned potential and then loosely by DFT, which in a few left the potential's cell as it was.", "In our tests the cohesive energies of 22 transition metals missed by 0.4 eV per atom on average, and a compound carries its elements' errors in proportion.", "The states at the Fermi level are averaged over about 0.1 eV.", "A label such as Pt1 counts that element's sites, in the structure's order.", "The formation energy is relative to bcc Nb, fcc Pt and α-Ga.", "Our list of phases has no other structure of this formula, so none was compared."], "structure": {"cell": {"a": 3.95, "c": 7.864}, "sites": [["Nb", "1a", 0, 0, 0], ["Pt", "1c", 0.5, 0.5, 0], ["Pt", "1d", 0.5, 0.5, 0.5], ["Pt", "4i", 0, 0.5, 0.2468], ["Ga", "1b", 0, 0, 0.5]], "relaxed_in": "r²SCAN", "before_relaxation": {"source": "a calculated one from the Alexandria database", "space_group": "P4/mmm", "cell": {"a": 3.983, "c": 7.938}, "sites": [["Nb", "1a", 0, 0, 0], ["Pt", "1c", 0.5, 0.5, 0], ["Pt", "1d", 0.5, 0.5, 0.5], ["Pt", "4i", 0, 0.5, 0.2464], ["Ga", "1b", 0, 0, 0.5]]}}, "values": {"formation_energy_eV_per_atom": -0.607, "energy_above_hull_meV_per_atom": 4, "cohesive_energy_eV_per_atom": 6.03, "band_gap_eV": 0.0, "states_at_fermi_level_per_eV_per_atom": 0.22, "unenhanced_sommerfeld_coefficient_mJ_per_K2_per_mol_of_atoms": 0.51, "density_g_per_cm3": 18.04, "volume_Å3_per_atom": 15.34, "magnetic_order": "none", "formation_energy_with_spin_orbit_eV_per_atom": -0.581, "band_gap_with_spin_orbit_eV": 0.0, "states_at_fermi_level_with_spin_orbit_per_eV_per_atom": 0.2, "dimensions_of_bonding": 3, "is_polar": false, "nearest_neighbours_Å": {"Nb–Pt": 2.77, "Pt–Pt": 2.77, "Pt–Ga": 2.79}, "neighbours": {"Nb": "12 Pt (8 at 2.77 and 4 at 2.79 Å) [cuboctahedron]", "Pt1": "8 Pt at 2.77 Å and 4 Nb at 2.79 Å [cuboctahedron]", "Pt2": "4 Ga at 2.79 Å and 8 Pt at 2.80 Å [cuboctahedron]", "Pt3": "2 Nb at 2.77 Å, 8 Pt (2 at 2.77, 4 at 2.79 and 2 at 2.80 Å) and 2 Ga at 2.80 Å [cuboctahedron]", "Ga": "12 Pt (4 at 2.79 and 8 at 2.80 Å) [cuboctahedron]"}, "shortest_distances_of_other_pairs_Å": {"Nb–Ga": 3.93, "Nb–Nb": 3.95, "Ga–Ga": 3.95}, "lowest_mixture_of_other_formulas": [{"formula": "NbPt9Ga2", "space_group": "P4/mmm", "share_of_atoms": 0.75, "formation_energy_eV_per_atom": -0.573, "structure_is_from": "Alexandria"}, {"formula": "NbPt3", "space_group": "Pmmn", "share_of_atoms": 0.25, "formation_energy_eV_per_atom": -0.724, "structure_is_from": "the Materials Project"}], "energy_above_that_mixture_meV_per_atom": 4}, "notes_on_the_results": {"notes": ["The relaxed crystal is itself among the listed phases, one from Alexandria.", "No lower state came from starting with parallel or opposed spins.", "Its electrons could fill whole bands, but these overlap the next by at least 1.00 eV."]}, "run_times": {"relaxation_and_ground_state": ["The learned potential PET-MAD, first guess at the structure, which DFT may not use (8 atoms): 9 s on 4 vCPUs (Intel Xeon).", "Our DFT code, r²SCAN single point, 11 runs: from 8 s (8 atoms, 294 k-points, light settings) to 31 s (16 atoms, 196 k-points, spin-polarised, light settings) on 4 vCPUs (AMD EPYC), summing to 3.0 min.", "Our DFT code, r²SCAN single point (16 atoms, 150 k-points, spin-polarised, light settings): 15 s on 16 vCPUs (AMD EPYC).", "Our DFT code, r²SCAN relaxation (8 atoms, 294 k-points, 4 steps): 15 s on 4 vCPUs (AMD EPYC).", "Our DFT code, r²SCAN single point with band energies (8 atoms, 384 k-points, bands at 186 k-points): 20 s on 4 vCPUs (AMD EPYC).", "Our DFT code, r²SCAN single point with density of states (8 atoms, 144 k-points, 1,152-point k-mesh for the density of states): 15 s on 4 vCPUs (AMD EPYC).", "Our DFT code, r²SCAN+SOC single point with density of states (8 atoms, 144 k-points, 1,152-point k-mesh for the density of states): 20 s on 16 vCPUs (AMD EPYC).", "Together these used 25 vCPU-minutes."]}}